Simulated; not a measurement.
{"material": "amorphous SiO₂/largely crystalline HfO₂ with an oxide layer of 75% P and 25% Y", "family": "dipole layers between amorphous silica and largely crystalline hafnia", "design": {"dopant": "P", "codopant": "Y", "share": 25}, "added_cations_1e14_per_cm2": {"P": 5.44, "Y": 1.81}, "method": "Learned potentials made this structure. NEP89 quenched the two films, and PET-MAD relaxed them, and then, with every mass set to 25 u, melted the middle of the stack at 5000 K, held it at 3200 K for 4.5 ps, cooled it to 1400 K in 9 ps and then to 100 K, and relaxed it. r²SCAN at 500 eV (PAW, Γ point, dipole correction) then relaxed it for up to 12 steps, towards 0.12 eV/Å. Atoms tagged 0 stayed where the potentials put them, and those tagged 2 moved as one body. The undoped stacks' and crystalline oxides' values were calculated beforehand in the DFT code, with the same PAW files. A threshold shift is the vacuum step of a blank, which is the same stack with a layer of HfO₂, less this stack's. Each film's order is measured by the strongest Bragg peak of its outermost 12 cations, which is 1 in a perfect crystal. With only that many atoms, even a glass has a sizeable peak by chance. They are mostly atoms that are held during the melt, so either film can be less ordered nearer the layer. A cell counts only if a chain of bonds to oxygen joins the silica to the hafnia. By our own rule, a bond is within 1.25 times the sum of two covalent radii, or 3.1 Å for Ag, Cd, Hg, Tl, Pb, Bi and Po. This test wasn't applied to the blank's cells, or to those of the check against measurements. In trials with P alone, no chain of bonds joined the silica to the hafnia in 3 of 16 cells. The shift of such a cell is that of two separate faces with the oxide between them, and not of a bonded gate stack.", "check_against_measurements": "This method missed its check: for six elements, differences between mean shifts were 0.32 V off, where 0.25 was allowed and predicting no change gives 0.44. That supports a large change's direction, and not its size. The other quantities are unchecked. No measured shift was compared for P. Measured with Y alone, in other stacks: −0.14 V for 0.1 nm of its oxide, and −0.22 V for 0.7 nm (Zheng et al., IEEE Transactions on Electron Devices, 2022).", "limits": "There is no silicon channel, gate metal or fixed charge, and the layer was put at the interface by hand. The potentials have no explicit long-range electrostatics. PET-MAD's energies favour large dipoles more than r²SCAN's do, so it probably exaggerates differences between layers. The slab's free faces can set its gap. The melt's height is fixed by an assumed volume for each oxide, which the added thickness mostly repeats.", "zero_of_the_shifts": "The blank only adds HfO₂ to HfO₂, which should shift nothing, yet its vacuum step lies 0.26 ± 0.05 V from that of the stack with no layer, for an unknown cause. So the zero of these shifts is unsure by about that much, and those from the blank were mostly more negative than the measured ones.", "threshold_shift_of_all_cells_V": {"mean": -0.42, "standard_error": 0.111, "cells": 114, "mean_from_the_stack_with_no_layer": -0.139}, "r2SCAN": {"vacuum_step_hafnia_less_silica_eV": -2.22, "slab_gap_eV": 3.781, "highest_filled_state_shares": {"O": 0.95, "Si": 0.03, "Hf": 0.0, "P": 0.0, "Y": 0.01}, "lowest_empty_state_shares": {"O": 0.39, "Si": 0.0, "Hf": 0.61, "P": 0.0, "Y": 0.0}, "threshold_shift_V": 0.391, "largest_force_left_eV_per_angstrom": 0.115, "dopants": {"P": {"effective_coordination_number": 3.89, "oxygen_bond_angstrom": 1.535, "share_of_its_oxygens_on_Si": 0.09, "share_of_its_oxygens_on_Hf": 0.57}, "Y": {"effective_coordination_number": 5.4, "oxygen_bond_angstrom": 2.248, "share_of_its_oxygens_on_Si": 0.27, "share_of_its_oxygens_on_Hf": 0.27}}, "strongest_Bragg_peak_of_the_outermost": {"Hf": 1.0, "Si": 0.77}, "fewest_bonds_to_cut_to_part_the_films": 5, "Si_O_Si_bridges": 44, "oxygens_on_one_Si": 8, "O_O_bonds": 0}, "structure_from_the_learned_potentials": {"cell_angstrom": [10.5, 10.5, 30.0], "elements": "O O Si O O Si O O O O Si Si O Si O O Si Si Si O Si O O O Si Si O O O O Si Si O O O O Si O O O O O Si O Si Si O Si O O O O Si O O O O O O O O Si O Si Si Si O O Si O O O O O Hf O O O O O O Hf Hf Hf Hf O Hf Hf O O O O O O O Hf O Hf O O O O O O Hf O Hf Hf O O Hf O Hf O O O O O Hf Hf Hf O O Hf O O O Hf O O O Hf Hf O O Hf O O O O Hf Hf O O O O O O P O O O P P O Y P O O P O O O O O P O Y O O", "tags": "10011100110111100111001010010100011010000001010000110001011001111111010121122121211112211111222221211221122211222122111111112222111221221211222211111111111111111111111111", "positions_angstrom": [[10.19, 5.756, 10.38], [4.109, 6.675, 7.335], [1.584, 4.051, 7.858], [8.374, 7.582, 11.72], [6.439, 6.047, 11.25], [1.291, 5.836, 10.4], [2.352, 7.379, 5.581], [8.678, 5.124, 7.475], [3.908, 8.461, 9.857], [8.79, 3.651, 9.59], [1.629, 8.667, 6.302], [7.662, 6.237, 12.321], [8.236, 10.073, 12.403], [2.335, 8.586, 9.393], [3.811, 9.908, 12.145], [1.655, 8.47, 7.928], [7.398, 9.168, 8.391], [4.059, 0.972, 11.804], [7.629, 8.97, 11.395], [4.07, 2.838, 14.273], [3.836, 0.393, 6.16], [2.869, 3.189, 7.39], [6.032, 8.803, 11.544], [0.127, 3.354, 7.694], [3.561, 5.78, 12.065], [7.943, 5.652, 6.111], [7.91, 9.407, 5.291], [1.592, 7.418, 10.183], [6.96, 10.434, 7.471], [1.96, 2.041, 9.306], [5.672, 6.67, 7.754], [6.789, 10.482, 5.85], [5.194, 10.15, 5.61], [2.106, 10.183, 9.7], [8.688, 4.146, 16.114], [5.534, 3.272, 6.516], [4.455, 8.613, 11.41], [0.074, 8.82, 5.814], [6.182, 8.06, 8.45], [6.534, 6.389, 6.423], [7.602, 4.289, 5.238], [2.514, 9.981, 5.908], [3.943, 3.288, 6.16], [5.486, 1.48, 12.351], [9.007, 8.393, 6.017], [9.103, 0.903, 12.096], [3.984, 0.674, 7.765], [2.973, 6.073, 6.329], [8.116, 2.613, 7.141], [3.692, 1.853, 5.406], [0.18, 3.431, 11.411], [1.803, 4.708, 9.361], [9.042, 3.619, 7.989], [3.614, 4.779, 5.506], [7.008, 1.477, 5.205], [4.193, 5.061, 10.757], [8.846, 6.849, 5.464], [3.923, 7.333, 12.213], [8.527, 4.866, 12.067], [8.65, 8.45, 7.615], [5.913, 5.393, 8.722], [3.093, 0.922, 9.113], [9.675, 0.916, 10.563], [9.495, 4.379, 10.876], [6.531, 2.686, 12.095], [5.746, 4.963, 10.298], [4.025, 4.408, 18.108], [6.254, 3.457, 10.679], [7.038, 2.917, 5.975], [7.831, 9.514, 9.878], [1.665, 5.462, 7.08], [8.033, 2.144, 12.276], [0.374, 5.984, 24.788], [7.661, 9.221, 17.264], [0.141, 5.477, 19.499], [8.015, 7.725, 22.779], [5.294, 0.729, 22.974], [2.666, 1.706, 12.265], [8.059, 2.473, 24.734], [6.682, 9.33, 20.497], [0.369, 2.484, 24.793], [5.15, 5.864, 19.172], [2.757, 7.806, 20.73], [0.923, 1.695, 11.012], [4.686, 2.466, 19.074], [0.367, 9.486, 24.795], [6.767, 4.224, 24.361], [7.85, 7.801, 20.714], [9.227, 9.479, 21.098], [3.935, 0.212, 19.076], [8.935, 4.369, 19.069], [6.518, 1.357, 19.13], [8.015, 4.222, 22.776], [8.059, 9.47, 24.74], [5.294, 4.229, 22.971], [1.517, 7.735, 24.365], [0.044, 0.732, 22.977], [2.685, 0.548, 20.762], [2.765, 7.74, 22.779], [0.686, 3.829, 20.316], [8.965, 7.867, 18.969], [8.015, 0.721, 22.781], [5.294, 7.732, 22.973], [5.97, 3.962, 19.686], [7.721, 0.502, 20.617], [0.042, 7.734, 22.978], [4.179, 2.48, 23.26], [6.765, 7.725, 24.364], [8.938, 7.158, 16.538], [6.667, 6.208, 20.562], [1.515, 0.734, 24.369], [8.064, 5.969, 24.734], [9.43, 2.479, 23.263], [4.028, 2.158, 20.928], [5.618, 2.478, 24.788], [2.81, 9.486, 24.739], [2.416, 3.62, 16.18], [0.898, 0.932, 19.796], [10.122, 2.425, 19.41], [0.15, 9.481, 19.472], [7.143, 0.642, 17.27], [4.277, 9.533, 16.955], [6.248, 6.425, 17.756], [7.752, 4.426, 20.647], [2.766, 4.232, 22.775], [2.815, 5.984, 24.729], [2.812, 2.487, 24.737], [9.432, 5.978, 23.262], [8.688, 2.466, 20.968], [2.048, 9.356, 18.322], [3.926, 6.192, 20.932], [9.428, 9.481, 23.266], [6.764, 0.724, 24.366], [1.007, 7.271, 19.838], [5.622, 5.978, 24.785], [4.182, 5.981, 23.257], [1.587, 5.006, 18.098], [0.044, 4.229, 22.977], [9.215, 5.972, 21.097], [3.902, 9.469, 21.24], [1.52, 4.232, 24.363], [4.178, 9.482, 23.264], [5.617, 9.477, 24.792], [2.765, 0.738, 22.782], [5.946, 0.091, 15.534], [6.182, 3.766, 13.291], [3.304, 0.601, 15.344], [4.079, 5.157, 13.471], [9.461, 2.86, 16.153], [1.439, 9.424, 21.039], [4.04, 8.072, 18.958], [7.276, 6.414, 13.843], [2.566, 3.906, 17.638], [4.926, 4.056, 14.198], [8.382, 1.695, 16.238], [7.274, 5.792, 15.874], [4.573, 0.412, 16.095], [4.258, 1.128, 10.202], [10.19, 9.205, 17.406], [8.933, 8.347, 17.43], [0.048, 1.047, 12.864], [10.276, 2.675, 17.464], [5.437, 4.603, 15.493], [8.953, 0.532, 19.021], [10.409, 2.65, 15.015], [3.553, 9.404, 18.329], [1.976, 5.55, 11.868], [1.97, 2.157, 14.428], [5.003, 1.525, 17.116], [2.608, 2.597, 18.477]]}, "structure_after_r2SCAN": {"cell_angstrom": [10.5, 10.5, 30.0], "elements": "O O Si O O Si O O O O Si Si O Si O O Si Si Si O Si O O O Si Si O O O O Si Si O O O O Si O O O O O Si O Si Si O Si O O O O Si O O O O O O O O Si O Si Si Si O O Si O O O O O Hf O O O O O O Hf Hf Hf Hf O Hf Hf O O O O O O O Hf O Hf O O O O O O Hf O Hf Hf O O Hf O Hf O O O O O Hf Hf Hf O O Hf O O O Hf O O O Hf Hf O O Hf O O O O Hf Hf O O O O O O P O O O P P O Y P O O P O O O O O P O Y O O", "tags": "10011100110111100111001010010100011010000001010000110001011001111111010121122121211112211111222221211221122211222122111111112222111221221211222211111111111111111111111111", "positions_angstrom": [[10.12, 5.736, 10.381], [4.109, 6.675, 7.335], [1.584, 4.051, 7.858], [8.303, 7.537, 11.83], [6.399, 6.003, 11.23], [1.219, 5.832, 10.386], [2.352, 7.379, 5.581], [8.678, 5.124, 7.475], [3.86, 8.4, 9.866], [8.762, 3.63, 9.59], [1.629, 8.667, 6.302], [7.57, 6.172, 12.35], [8.176, 10.038, 12.41], [2.293, 8.564, 9.401], [3.714, 9.826, 12.142], [1.655, 8.47, 7.928], [7.398, 9.168, 8.391], [3.922, 0.892, 11.796], [7.577, 8.915, 11.415], [3.694, 2.723, 14.194], [3.836, 0.393, 6.16], [2.869, 3.189, 7.39], [5.977, 8.771, 11.541], [0.127, 3.354, 7.694], [3.481, 5.731, 12.054], [7.943, 5.652, 6.111], [7.91, 9.407, 5.291], [1.509, 7.416, 10.18], [6.96, 10.434, 7.471], [1.897, 2.004, 9.246], [5.672, 6.67, 7.754], [6.789, 10.482, 5.85], [5.194, 10.15, 5.61], [2.065, 10.162, 9.704], [8.301, 4.049, 16.076], [5.534, 3.272, 6.516], [4.404, 8.552, 11.416], [0.074, 8.82, 5.814], [6.182, 8.06, 8.45], [6.534, 6.389, 6.423], [7.602, 4.289, 5.238], [2.514, 9.981, 5.908], [3.943, 3.288, 6.16], [5.339, 1.398, 12.37], [9.007, 8.393, 6.017], [8.982, 0.894, 12.086], [3.984, 0.674, 7.765], [2.973, 6.073, 6.329], [8.116, 2.613, 7.141], [3.692, 1.853, 5.406], [0.13, 3.401, 11.425], [1.761, 4.699, 9.368], [9.042, 3.619, 7.989], [3.614, 4.779, 5.506], [7.008, 1.477, 5.205], [4.139, 5.026, 10.751], [8.846, 6.849, 5.464], [3.905, 7.265, 12.234], [8.478, 4.828, 12.096], [8.65, 8.45, 7.615], [5.913, 5.393, 8.722], [3.053, 0.898, 9.09], [9.54, 0.926, 10.549], [9.442, 4.358, 10.891], [6.375, 2.612, 12.113], [5.693, 4.926, 10.284], [3.408, 4.27, 18.063], [6.167, 3.415, 10.704], [7.038, 2.917, 5.975], [7.831, 9.441, 9.899], [1.665, 5.462, 7.08], [7.888, 2.102, 12.309], [-0.305, 5.816, 24.754], [7.072, 9.105, 17.203], [-0.484, 5.315, 19.415], [7.336, 7.557, 22.746], [4.615, 0.562, 22.941], [2.49, 1.584, 12.189], [7.38, 2.305, 24.7], [6.055, 9.166, 20.455], [-0.31, 2.316, 24.76], [4.543, 5.709, 19.118], [2.126, 7.64, 20.677], [0.821, 1.656, 10.906], [4.062, 2.318, 19.048], [-0.312, 9.319, 24.761], [6.088, 4.056, 24.327], [7.213, 7.637, 20.673], [8.582, 9.323, 21.08], [3.343, 0.068, 19.052], [8.306, 4.19, 19.026], [5.894, 1.203, 19.102], [7.336, 4.054, 22.742], [7.38, 9.302, 24.706], [4.615, 4.062, 22.937], [0.838, 7.567, 24.332], [-0.635, 0.564, 22.944], [2.059, 0.383, 20.726], [2.086, 7.573, 22.745], [0.062, 3.702, 20.275], [8.335, 7.777, 18.942], [7.336, 0.554, 22.748], [4.615, 7.565, 22.939], [5.353, 3.799, 19.656], [7.076, 0.346, 20.58], [-0.637, 7.566, 22.945], [3.5, 2.312, 23.226], [6.086, 7.557, 24.33], [8.417, 7.043, 16.549], [6.031, 6.046, 20.535], [0.836, 0.566, 24.335], [7.385, 5.801, 24.7], [8.751, 2.311, 23.229], [3.391, 1.997, 20.904], [4.939, 2.31, 24.754], [2.131, 9.318, 24.705], [1.864, 3.464, 16.114], [0.263, 0.787, 19.823], [9.503, 2.266, 19.391], [-0.481, 9.338, 19.462], [6.541, 0.526, 17.229], [3.639, 9.417, 16.91], [5.69, 6.248, 17.744], [7.125, 4.265, 20.605], [2.086, 4.065, 22.741], [2.136, 5.817, 24.696], [2.133, 2.32, 24.703], [8.753, 5.811, 23.228], [8.064, 2.306, 20.962], [1.436, 9.248, 18.322], [3.285, 6.035, 20.898], [8.749, 9.314, 23.232], [6.084, 0.557, 24.332], [0.374, 7.108, 19.78], [4.942, 5.81, 24.751], [3.503, 5.813, 23.223], [0.952, 4.817, 18.02], [-0.635, 4.061, 22.943], [8.573, 5.815, 21.051], [3.264, 9.296, 21.203], [0.84, 4.064, 24.33], [3.498, 9.314, 23.23], [4.938, 9.31, 24.758], [2.086, 0.571, 22.748], [5.363, -0.058, 15.509], [5.943, 3.628, 13.344], [2.751, 0.495, 15.256], [3.911, 5.071, 13.473], [8.954, 2.697, 16.128], [0.808, 9.253, 21.017], [3.415, 7.926, 18.895], [7.06, 6.279, 13.846], [1.967, 3.744, 17.576], [4.63, 3.881, 14.186], [7.766, 1.637, 16.258], [6.835, 5.647, 15.849], [3.984, 0.28, 16.047], [4.186, 1.091, 10.208], [9.594, 9.117, 17.398], [8.348, 8.251, 17.404], [-0.058, 1.037, 12.833], [9.732, 2.486, 17.457], [5.088, 4.342, 15.54], [8.32, 0.401, 19.0], [9.876, 2.372, 15.002], [2.939, 9.275, 18.294], [1.895, 5.546, 11.852], [1.49, 2.078, 14.283], [4.407, 1.384, 17.081], [2.007, 2.44, 18.424]]}, "notes_on_the_results": {"note": "This is one small cell. Its step scatters from cell to cell by 0.6 to 1.2 V, depending on the layer, so only the mean of many is a prediction. A state's shares are as the DFT code divides it among the atoms, and another division would give other shares. In 26 of the 114 cells in the mean, cutting 3 bonds or fewer would part the two films. The other 88 have a mean shift of −0.44 ± 0.13 V."}, "run_times": ["melt and quench of 2 cells with the learned potential PET-MAD, 64 runs (170 atoms): 2,610 to 5,539 s each on 4 vCPUs (AMD EPYC, Intel Xeon).", "r²SCAN relaxation, 128 runs (170 atoms): 126 to 662 s each on 16 vCPUs (AMD EPYC, Intel Xeon).", "HSE06 single point, 3 runs (170 atoms): 481 to 887 s each on 16 vCPUs (AMD EPYC, Intel Xeon)."]}